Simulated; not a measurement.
{"formula": "CuPSe2", "space_group": "Pnma", "property": "optical response and colour of a metal", "method": {"name": "r²SCAN", "program": "dft", "known_error": "In our tests on 21 metals, its reflectance near 633 nm missed the measured one by 4 percentage points in the median, but by 19 to 28 in copper, TiN and AuAl₂, and in an earlier test by 38 in VN."}, "notes": ["The spectrum is that of independent particles, without local fields or spin–orbit coupling. The free electrons' damping isn't calculated, but taken as 0.1 eV. The transitions between bands are smeared by 0.1 eV, and their lifetimes, which would smooth peaks and dips, are left out.", "A reflectance is a flat surface's at normal incidence, and the colour is that of its mirror reflection in daylight. They and ε are means over polarisations. The film is free-standing and has that mean ε, and the sunlight is AM1.5G. The sphere is far smaller than the wavelength, and a value for a range is a mean over photon energy. The dip is the lowest clear local minimum from 390 to 750 nm, and its place is only rough.", "r²SCAN puts the filled d bands of Cu too high, so any transitions from them begin too low, in a true metal by some tenths of an eV.", "The lowest plasmon is taken as the first energy at which ε₁ rises through zero with an ε₂ under 2, or under 5 if that zero is sharp. The strongest peak of energy loss can lie far higher. Over 8 eV ε₁ often grazes zero, so the plasmon can be many eV wide, and another zero could have counted. Its energy hasn't been tested against measurement."], "structure": {"cell": {"a": 8.278, "b": 3.955, "c": 11.17}, "sites": [["Cu", "4c", 0.2118, 0.25, 0.141], ["P", "4c", 0.049, 0.25, 0.4613], ["Se", "4c", 0.3066, 0.25, 0.5149], ["Se", "4c", 0.4822, 0.25, 0.2284]], "relaxed_in": "r²SCAN", "starting_structure": "a calculated one from the Alexandria database"}, "values": {"unscreened_plasma_energy_of_free_electrons_eV": 1.44, "least_unscreened_plasma_energy_over_polarisations_eV": 1.12, "polarisation_of_plasmon_and_onset": "along b", "lowest_plasmon_eV": 17.83, "interband_onset_eV": null, "reflectance_percent": {"450 nm": 29, "550 nm": 29, "633 nm": 33, "650 nm": 33}, "permittivity_at_633_nm": {"ε1": 7.2, "ε2": 3.4}, "dip_in_reflectance": {"wavelength_nm": 500, "reflectance_percent": 27}, "interband_ε2": {"0.5 eV": 8.4, "0.75 eV": 4.7, "1 eV": 4.7, "1.25 eV": 6.8, "1.5 eV": 4.2, "2 eV": 3.4, "3 eV": 8.3, "5 eV": 7.9}, "colour_CIELAB": {"L*": 62, "a*": 5, "b*": 2, "C*": 5}, "sunlight_absorbed_by_an_opaque_piece_percent": 68, "daylight_through_a_10_nm_film_percent": 62, "width_of_hyperbolic_range_eV": 0.0, "absorption_of_a_small_sphere_in_water_um2_per_um3": {"400 to 700 nm": 11, "700 to 1350 nm": 5.7}, "mean_interband_ε2_from_800_to_2500_nm": 5.5}, "ground_state": {"method": "r²SCAN", "program": "dft", "energy_above_hull_meV_per_atom": 60, "magnetic_order": "none"}, "notes_on_the_results": {"notes": ["The free electrons' plasma energy is 1.44 eV (1.1 along a, 1.8 along b and 1.4 along c). The plasmon is given for light polarised along b, where the crystal conducts best. That polarisation's ε₁ first rises through zero at 0.88 eV, but with an ε₂ of 6.1 that is too damped to count as a plasmon. The lowest zero that is sharp, or has little loss, is the plasmon at 17.83 eV.", "Up to 8 eV, the mean ε₂ of the transitions between bands has local peaks of 6.9 at 1.2 eV and 8.7 at 3.3 eV. For light polarised along b, the ε₂ of the transitions between bands is already over 1 at 0.3 eV, the lowest energy that is looked at, so no onset is given. A clear window, in which it stays under 1 just above the plasmon, is looked for only where the plasmon lies under 5 eV.", "At 633 nm, by axis, ε is 11 + 2.3i along a, −1.2 + 5.8i along b and 12 + 2.1i along c. Depending on the polarisation, it reflects 30% along a, 38% along b and 30% along c, a contrast of 9 points by the unrounded values.", "Between 0.5 and 5 eV, a small sphere of it in water absorbs with its most prominent peak at 2.15 eV, where its cross-section for each volume is 15 μm² per μm³ and ε is −0.60 + 3.9i for the polarisation that absorbs most. By 5 eV that cross-section has risen further, to 34. The sphere's plasmon needs ε₁ near −3.5 and a small ε₂.", "From 6.72 eV to 8 eV, the highest that is looked at, ε₁ is negative for one polarisation and positive for another, and that is the widest of several such stretches. But to count as hyperbolic it has to be larger in size than ε₂ in both, and no such range is 0.05 eV wide. Within that stretch it comes nearest at 7.24 eV, where ε is −2.2 + 6.9i along a, 2.3 + 6.5i along b and 0.09 + 7.1i along c."]}, "run_times": {"this_property": ["r²SCAN single point with independent-particle optics (16 atoms, 168 k-points, 84-point k-mesh for the optics, 217 bands, k·p interpolation between the k-points): 4.4 min on 4 vCPUs (Intel Xeon)."]}}